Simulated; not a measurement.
{"formula": "Ca3Al2N4", "space_group": "C2/m", "property": "Bader charges", "method": {"name": "r²SCAN, with Bader's analysis of the density", "program": "our DFT code", "known_error": "In our tests on over 100 crystals, our DFT code's and VASP's mean charges of an element differed by 0.01 e in the median, and by about 0.3 e at most, in perchlorates, where our DFT code's match a calculation with all the electrons."}, "notes": ["Sites are numbered by element in the order of the structure's list, and are given only where an element's atoms differ by 0.05 e or more.", "A Bader charge is not an oxidation state: in a salt it's usually smaller, and in an alloy it also counts how the atoms share the space.", "Our own script averages the atoms' charges, and gives any maximum of the density on a bond between two like atoms of a non-metal or metalloid to those atoms.", "The remaining notes are on the crystal's structure and ground state.", "The gap in r²SCAN is typically 20 to 30% too narrow, by our tests."], "structure": {"cell": {"a": 11.366, "b": 3.36, "c": 8.721, "beta": 130.73}, "sites": [["Ca", "2a", 0, 0, 0], ["Ca", "4i", 0.1724, 0, 0.7893], ["Al", "4i", 0.357, 0, 0.6402], ["N", "4i", 0.2396, 0, 0.3559], ["N", "4i", 0.433, 0, 0.1395]], "relaxed_in": "r²SCAN", "starting_structure": "a calculated one from the Alexandria database"}, "values": {"mean_charges_e": {"Ca": 1.45, "Al": 2.42, "N": -2.3}, "charges_of_unlike_sites_e": {"N1": -2.41, "N2": -2.19}, "mean_basin_volumes_Å3": {"Ca": 12.7, "Al": 4.3, "N": 19.9}}, "ground_state": {"method": "r²SCAN", "program": "our DFT code", "energy_above_hull_meV_per_atom": 32, "magnetic_order": "none"}, "notes_on_the_results": {"notes": ["The remaining notes are on the crystal's structure and ground state.", "The crystal lies 32 meV per atom above another structure of this formula, a measured one (COD 4321678) in space group P2_12_12_1."]}, "run_times": {"this_property": ["Our DFT code, r²SCAN single point with Bader charges (9 atoms, 375 k-points): 24 s on 4 vCPUs (Intel Xeon)."]}}